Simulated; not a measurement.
{"formula": "Ca2Pt3AuSi4", "space_group": "P-4m2", "property": "optical response and colour of a metal", "method": {"name": "r²SCAN", "program": "dft", "known_error": "In our tests on 21 metals, its reflectance near 633 nm missed the measured one by 4 percentage points in the median, but by 19 to 28 in copper, TiN and AuAl₂, and in an earlier test by 38 in VN."}, "notes": ["The spectrum is that of independent particles, without local fields or spin–orbit coupling. The free electrons' damping isn't calculated, but taken as 0.1 eV. The transitions between bands are smeared by 0.1 eV, and their lifetimes, which would smooth peaks and dips, are left out.", "A reflectance is a flat surface's at normal incidence, and the colour is that of its mirror reflection in daylight. They and ε are means over polarisations. The film is free-standing and has that mean ε, and the sunlight is AM1.5G. The sphere is far smaller than the wavelength, and a value for a range is a mean over photon energy.", "The lowest plasmon is taken as the first energy at which ε₁ rises through zero with an ε₂ under 2, or under 5 if that zero is sharp. The strongest peak of energy loss can lie far higher. Over 8 eV ε₁ often grazes zero, so the plasmon can be many eV wide, and another zero could have counted. Its energy hasn't been tested against measurement."], "values": {"unscreened_plasma_energy_of_free_electrons_eV": 5.03, "least_unscreened_plasma_energy_over_polarisations_eV": 2.65, "polarisation_of_plasmon_and_onset": "across c", "lowest_plasmon_eV": 17.27, "interband_onset_eV": null, "reflectance_percent": {"450 nm": 45, "550 nm": 58, "633 nm": 65, "650 nm": 67}, "permittivity_at_633_nm": {"ε1": -9.5, "ε2": 11}, "interband_ε2": {"0.5 eV": 65, "0.75 eV": 54, "1 eV": 42, "1.25 eV": 25, "1.5 eV": 20, "2 eV": 11, "3 eV": 7.4, "5 eV": 6.6}, "plasmonic_quality_−ε1/ε2_at_633_nm": 0.84, "colour_CIELAB": {"L*": 81, "a*": 0, "b*": 12, "C*": 12}, "sunlight_absorbed_by_an_opaque_piece_percent": 34, "daylight_through_a_10_nm_film_percent": 39, "width_of_hyperbolic_range_eV": 0.0, "absorption_of_a_small_sphere_in_water_um2_per_um3": {"400 to 700 nm": 29, "700 to 1350 nm": 4.6}, "mean_interband_ε2_from_800_to_2500_nm": 40}, "structure": {"cell": {"a": 4.239, "c": 9.889}, "sites": [["Ca", "2g", 0, 0.5, 0.2551], ["Pt", "1a", 0, 0, 0], ["Pt", "2g", 0, 0.5, 0.6221], ["Au", "1b", 0.5, 0.5, 0], ["Si", "1c", 0.5, 0.5, 0.5], ["Si", "1d", 0, 0, 0.5], ["Si", "2g", 0, 0.5, 0.8644]], "relaxed_in": "r²SCAN", "starting_structure": "a calculated one from the Alexandria database"}, "ground_state": {"method": "r²SCAN", "program": "dft", "energy_above_hull_meV_per_atom": 6, "magnetic_order": "none"}, "notes_on_the_results": {"notes": ["The free electrons' plasma energy is 5.03 eV (5.9 across c and 2.6 along c). The plasmon is given for light polarised across c, where the crystal conducts best. That polarisation's ε₁ first rises through zero at 3.80 eV, but with an ε₂ of 5.4 that is too damped to count as a plasmon. The lowest zero that is sharp, or has little loss, is the plasmon at 17.27 eV.", "Up to 8 eV, the mean ε₂ of the transitions between bands has a local peak of 6.9 at 5.8 eV. For light polarised across c, the ε₂ of the transitions between bands is already over 1 at 0.3 eV, the lowest energy that is looked at, so no onset is given. A clear window, in which it stays under 1 just above the plasmon, is looked for only where the plasmon lies under 5 eV.", "At 633 nm, depending on the polarisation, it reflects 62% across c and 71% along c, a contrast of 9 points.", "The absorption of a small sphere of it in water has no strong, clear peak between 0.5 and 5 eV. The sphere's plasmon needs ε₁ near −3.5 and a small ε₂.", "From 6.71 eV to 7.36 eV, ε₁ is negative for one polarisation and positive for another, and that is the widest of several such stretches. But to count as hyperbolic it has to be larger in size than ε₂ in both, and no such range is 0.05 eV wide. Within that stretch it comes nearest at 6.97 eV, where ε is 0.62 + 5.3i across c and −0.61 + 5.1i along c."]}, "run_times": {"this_property": ["r²SCAN single point with independent-particle optics (10 atoms, 300 k-points, 75-point k-mesh for the optics, 136 bands, k·p interpolation between the k-points): 91 s on 4 vCPUs (AMD EPYC)."]}}